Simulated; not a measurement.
{"formula": "Ca2Sn", "space_group": "Pnma", "property": "Seebeck coefficient against doping and temperature", "of": {"carriers": "holes"}, "method": {"name": "Boltzmann equation at a constant relaxation time, on r²SCAN's bands with spin–orbit coupling", "program": "The DFT code and BoltzTraP2 26.3.1", "known_error": "In our tests on 18 doped crystals with gaps under 1 eV in r²SCAN, it missed 76 measured coefficients by 24 μV/K in the median, and nine in ten by under 100. Our checks add no k-points between the lines that a note describes, so a value can occasionally be off by several times what they show, above all where many bands cross near an edge, as in a supercell."}, "notes": ["Each mass is that of one parabolic band with as many holes and the same conductivity or Seebeck coefficient. Those are of the holes alone, and count the undoped crystal's own among them.", "The values without an axis are for grains of all orientations side by side.", "While one sign of carrier conducts, the coefficient depends on how the relaxation time changes with energy, and not on its length. The second set of values has scattering in proportion to the density of states, which in doped crystals missed measurements by more, nearly always falling short, and sometimes had the wrong sign.", "The highest power factor is sought among the dopings of 10¹⁷ to 10²¹ per cm³ that give the coefficient the carriers' own sign, and leave the Fermi level within 0.5 eV of the gap.", "Doping only moves the Fermi level in the static crystal's bands, which is crude at 10²¹ per cm³. Phonon drag and polarons are left out, and whether the crystal can be so doped or so heated isn't calculated."], "caution": "Some of these results are doubtful; see the notes after them.", "structure": {"cell": {"a": 7.926, "b": 5.067, "c": 9.532}, "sites": [["Ca", "4c", 0.0216, 0.25, 0.1839], ["Ca", "4c", 0.1574, 0.25, 0.5715], ["Sn", "4c", 0.2508, 0.25, 0.8921]], "relaxed_in": "r²SCAN", "starting_structure": "a calculated one from the Materials Project"}, "values": {"net_doping_per_cm3": [1e+18, 1e+19, 1e+20, 1e+21], "seebeck_coefficient_microvolt_per_K": {"300 K": [413, 224, 76, 12], "600 K": [26, 272, 138, 35], "900 K": [-60, 45, 174, 62]}, "seebeck_coefficient_with_scattering_by_density_of_states_microvolt_per_K": {"300 K": [360, 173, 37, -30], "600 K": [57, 220, 80, -39], "900 K": [34, 93, 111, -27]}, "seebeck_coefficient_by_axis_microvolt_per_K": {"a": {"300 K": [412, 221, 73, 6], "600 K": [279, 295, 131, 17], "900 K": [152, 205, 171, 35]}, "b": {"300 K": [413, 233, 88, 36], "600 K": [-313, 156, 160, 76], "900 K": [-280, -207, 177, 119]}, "c": {"300 K": [422, 233, 86, null], "600 K": [-107, 261, 152, 52], "900 K": [-162, -51, 184, 84]}}, "conductivity_over_relaxation_time_1e18_per_ohm_m_s": {"300 K": [0.072, 0.7, 5.8, 24], "600 K": [0.26, 0.64, 5.1, 23], "900 K": [1.3, 1.3, 4.4, 21]}, "conductivity_over_relaxation_time_by_axis_1e18_per_ohm_m_s": {"a": {"300 K": [0.17, 1.6, 13, 45], "600 K": [0.4, 1.4, 11, 42], "900 K": [1.7, 2.1, 9.1, 37]}, "b": {"300 K": [0.021, 0.2, 1.9, 14], "600 K": [0.24, 0.24, 1.8, 14], "900 K": [1.3, 1.0, 1.8, 13]}, "c": {"300 K": [0.029, 0.29, 2.7, null], "600 K": [0.15, 0.29, 2.5, 14], "900 K": [0.85, 0.8, 2.2, 13]}}, "undoped_seebeck_coefficient_microvolt_per_K": {"300 K": -96, "600 K": -72, "900 K": -73}, "undoped_seebeck_coefficient_with_scattering_by_density_of_states_microvolt_per_K": {"300 K": -196, "600 K": -15, "900 K": 26}, "undoped_seebeck_coefficient_by_axis_microvolt_per_K": {"a": {"300 K": 422, "600 K": 226, "900 K": 143}, "b": {"300 K": -561, "600 K": -357, "900 K": -285}, "c": {"300 K": -183, "600 K": -206, "900 K": -174}}, "undoped_conductivity_over_relaxation_time_1e18_per_ohm_m_s": {"300 K": 0.0048, "600 K": 0.26, "900 K": 1.3}, "undoped_conductivity_over_relaxation_time_by_axis_1e18_per_ohm_m_s": {"a": {"300 K": 0.006, "600 K": 0.34, "900 K": 1.7}, "b": {"300 K": 0.0063, "600 K": 0.28, "900 K": 1.3}, "c": {"300 K": 0.0022, "600 K": 0.16, "900 K": 0.86}}, "undoped_carriers_of_each_sign_per_cm3": {"300 K": 2.9e+16, "600 K": 2e+18, "900 K": 1.2e+19}, "fermi_level_below_the_valence_band_top_eV": {"300 K": [-0.06, 0.01, 0.12, 0.41], "600 K": [-0.13, -0.06, 0.1, 0.39], "900 K": [-0.13, -0.1, 0.05, 0.35]}, "conductivity_mass_in_electron_masses": {"300 K": [0.39, 0.4, 0.49, 1.2], "600 K": [0.47, 0.48, 0.55, 1.2], "900 K": [0.59, 0.6, 0.66, 1.4]}, "seebeck_mass_in_electron_masses": {"300 K": [0.54, 0.55, 0.57, 0.39], "600 K": [0.57, 0.57, 0.58, 0.59], "900 K": [0.6, 0.6, 0.61, 0.71]}, "highest_power_factor_over_relaxation_time_1e10_W_per_m_K2_s": {"300 K": 4.1, "600 K": 9.8, "900 K": 14}, "doping_at_that_power_factor_per_cm3": {"300 K": 3e+19, "600 K": 8e+19, "900 K": 2e+20}, "seebeck_coefficient_at_that_power_factor_microvolt_per_K": {"300 K": 145, "600 K": 150, "900 K": 143}, "gap_of_these_bands_eV": 0.29}, "ground_state": {"method": "r²SCAN", "program": "dft", "energy_above_hull_meV_per_atom": 0, "magnetic_order": "none"}, "notes_on_the_results": {"notes": ["The undoped crystal's own electrons and holes change the coefficient by 10 μV/K or more up to 10¹⁹ per cm³ at 600 K and up to 10²⁰ at 900 K, and the second set's often at heavier doping and lower temperature too. Those values, of which some even have their sign reversed, hang on the gap, and on giving electrons and holes the same relaxation time. r²SCAN usually makes a gap too narrow. HSE06 gives these bands a gap of 0.37 eV.", "The bands have a gap of 0.29 eV, against a gap of 0.31 eV without spin–orbit coupling.", "Within 0.3 eV of their top, the valence bands have maxima at Γ (one valley).", "The sums count the calculated bands' states within 1.2 eV of the band edges, with BoltzTraP2's limit on the Fermi function's argument (fd._FD_XMAX) set to 60. For the second set, our script finds the mean squared velocity at each energy in bins of 0.005 meV, on up to eight randomly shifted k-meshes.", "BoltzTraP2 interpolated the bands from 781 k-points that symmetry leaves distinct, and misses further points near the edges by about 1 meV. The crystal's lattice planes lie up to 9.5 Å apart, so each k-point near a band edge was put on a line of 12 across the zone, at right angles to those planes. As a check, the sums were repeated with lines of half as many, and with a Fourier series that is smoother from one line to the next, and on a coarser mesh of the interpolated bands, each time with other random shifts. That changes the given tables of Seebeck coefficients and conductivities by 5% or less, with a coefficient's size taken as at least 86 μV/K and at most 500. Any that it changes by over 5%, or doesn't give, is null, as is an axis's coefficient wherever its conductivity is. So is any mass or power factor that rests on one, or itself changes by over 10%, or whose best doping isn't settled.", "The undoped values hang on the gap, and the coefficient above all on the assumption that electrons and holes have the same relaxation time. At 900 K the two sets disagree even in its sign, so the bands alone don't settle it. At 300 K they hold only for a perfect crystal, since a real one's defects can outnumber so few carriers.", "The remaining notes are on the crystal's structure and ground state.", "In r²SCAN, a gap as narrow as this crystal's is often half the real one, or less."]}, "run_times": {"this_property": ["r²SCAN+SOC single point with band energies, 6 runs (12 atoms, 54 k-points): from 32 s (bands at 28 k-points) to 2.7 min (bands at 247 k-points) on 16 vCPUs, summing to 8.0 min.", "BoltzTraP2, band interpolation and Boltzmann transport, 4 runs (12 atoms, 16 bands): from 23 s to 66 s (both of those: 781 irreducible k-points) on 4 vCPUs (Intel Xeon), summing to 2.7 min.", "BoltzTraP2, band interpolation and search for valleys (12 atoms, 16 bands, 293 irreducible k-points): 8 s on 4 vCPUs (AMD EPYC).", "Together these used 2.3 vCPU-hours."]}}